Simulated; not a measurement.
{"formula": "Na6(PF6)F6", "space_group": "P-1", "property": "magnetic ground state among collinear orders", "method": {"name": "r²SCAN", "program": "dft", "known_error": "On insulators without a U in our tests, it told rightly whether a magnet has a net moment or is an antiferromagnet in 124 of 135, missed measured ordered moments by 0.4 μB on average, and gave an order to 9 of 22 that really have none. Its competing phases and elements may have used any of our builds. Put on one zero, their energies agreed within 0.13 meV per atom in nine of ten, but about one magnetic run in fifty ended in another state."}, "notes": ["The moments are spins alone, and a site's is that within a sphere whose radius is about 0.4 of its atom's shortest bond.", "A label such as F6 counts that element's sites, in the structure's order.", "Where the moments lie on non-metals, the gap in r²SCAN can be far narrower than a hybrid functional's."], "caution": "Some of these results are doubtful; see the notes after them.", "structure": {"cell": {"a": 6.263, "b": 6.381, "c": 6.851, "alpha": 98.48, "beta": 106.56, "gamma": 92.28}, "sites": [["Na", "2i", 0.1961, 0.5977, 0.3345], ["Na", "2i", 0.3398, 0.1426, 0.5754], ["Na", "2i", 0.3976, 0.6797, 0.8593], ["P", "1a", 0, 0, 0], ["F", "2i", 0.018, 0.2527, 0.0871], ["F", "2i", 0.0918, 0.9527, 0.2345], ["F", "2i", 0.1324, 0.4328, 0.5934], ["F", "2i", 0.2523, 0.0224, 0.9854], ["F", "2i", 0.4159, 0.8176, 0.5951], ["F", "2i", 0.4463, 0.6214, 0.1751]], "relaxed_in": "r²SCAN", "starting_structure": "a calculated one from the Alexandria database"}, "values": {"magnetic_order": "antiferromagnetic", "kind_of_order_is_decided_in_this_method": false, "net_moment_μB_per_formula_unit": 0.0, "site_moments_μB": {"F6": [0.07, -0.07], "F3": [0.43, -0.43]}, "list_of_orders": [{"order": "parallel spins", "energy_meV_per_magnetic_atom": 0}, {"order": "parallel spins on F with the smaller F opposed", "energy_meV_per_magnetic_atom": 8.6}, {"order": "spins opposed in 1/3 of the F–F pairs at 2.81 Å, 1/3 at 2.91 Å and all at 4.77 Å", "energy_meV_per_magnetic_atom": 10.8}, {"order": "no moments", "energy_meV_per_magnetic_atom": 68}]}, "ground_state": {"method": "r²SCAN", "program": "dft", "energy_above_hull_meV_per_atom": 62}, "notes_on_the_results": {"notes": ["By their coarse meshes of k-points, the list's energies can be several meV off.", "The crystal's relaxation began in space group R-3 with 19 atoms in the primitive cell, and didn't keep that symmetry.", "The magnetic order is undecided, since the lowest states are too close to rank with confidence. One of them has a net moment of 0.3 μB per formula unit, and the values are for another. Spins are parallel out to 2.09 Å, and opposed in all of the F3–F3 pairs at 5.19 Å and in all at 5.56 Å. The spins form alternating (110) layers, 4.2 Å apart.", "This is the lowest state found from 12 collinear starts. The list's distances and energies, per magnetic atom, are from rougher runs with fewer k-points, on the structure relaxed from parallel spins. The order that ends lowest has none at 2.81 Å and all at 4.77 Å opposed. With the two compared states relaxed and with the full k-points, this state lies 101 meV per magnetic atom below parallel spins. The atoms that count as magnetic here are 1/6 of the F.", "This order ends lower than any in the list, after a relaxation that strains the crystal by up to 10.9% and shifts atoms by up to 0.37 Å.", "A start with parallel spins that is relaxed from this order's structure ends level with it. So the larger difference holds a change of structure, and isn't only a coupling of the spins."]}}